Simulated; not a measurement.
{"formula": "Mg2Rh5GeB2", "space_group": "P4/mbm", "property": "Seebeck coefficient against doping and temperature", "of": {"carriers": "electrons"}, "method": {"name": "Boltzmann equation at a constant relaxation time, on HSE06's bands with spin–orbit coupling, as our own script fitted them to its levels and r²SCAN's", "program": "The DFT code and BoltzTraP2 26.3.1", "known_error": "In our tests on five undoped semimetals at 300 K, it had the wrong sign in two, and missed the measured coefficients by 8 to 79 μV/K, while it gave another, Fe₂VAl, a false gap of about 1 eV. In later tests with the DFT code on ScAs and WSi₂, whose bands overlap by over 1 eV, it had the right signs, and missed their small coefficients by up to 7 μV/K. Our only test on a doped crystal whose bands overlap by over 0.1 eV in r²SCAN was Cu₃SbSe₄, which is really a semiconductor, and there it missed measured coefficients by up to 370 μV/K."}, "notes": ["Each mass is that of one parabolic band with as many electrons and the same conductivity or Seebeck coefficient. Those are of the electrons alone, and count the undoped crystal's own among them.", "The values without an axis are for grains of all orientations side by side.", "While one sign of carrier conducts, the coefficient depends on how the relaxation time changes with energy, and not on its length. The second set of values has scattering in proportion to the density of states, which in doped crystals missed measurements by more, nearly always falling short, and sometimes had the wrong sign. Among undoped semimetals it had the measured sign in CoSi, NbP, NbAs, TaAs and ScAs, but on r²SCAN's bands not in Fe₂VAl.", "Doping only moves the Fermi level in the static crystal's bands, which is crude at 10²¹ per cm³. Phonon drag and polarons are left out, and whether the crystal can be so doped or so heated isn't calculated."], "caution": "Some of these results are doubtful; see the notes after them.", "structure": {"cell": {"a": 9.331, "c": 2.909}, "sites": [["Mg", "4g", 0.1746, 0.6746, 0], ["Rh", "2c", 0, 0.5, 0.5], ["Rh", "8j", 0.0726, 0.2131, 0.5], ["Ge", "2a", 0, 0, 0], ["B", "4g", 0.375, 0.875, 0]], "relaxed_in": "r²SCAN", "starting_structure": "a measured one from the Crystallography Open Database"}, "values": {"seebeck_coefficient_microvolt_per_K": null}, "ground_state": {"method": "r²SCAN", "program": "dft", "energy_above_hull_meV_per_atom": 0, "magnetic_order": "none"}, "notes_on_the_results": {"notes": ["The fit to HSE06's levels misses by more than our check allows. So the figures are only a guide, and aren't counted as this crystal's values.", "The bands are r²SCAN's, corrected by a fit to HSE06's own levels at 63 k-points. Near the edges the fit misses a point that is left out of it by about 50 meV, on average.", "The bands have an overlap of 2.47 eV, against an overlap of 1.75 eV in r²SCAN with spin–orbit coupling. A narrow gap or an overlap can change much with the method, and these results with it.", "Within 0.3 eV of their bottom, the conduction bands have minima at a point near k = (0.5, 0.4, 0.09) (2 valleys). Here k is in the reciprocal axes of the conventional cell. Near the conduction band's bottom the fit misses one of HSE06's own levels by 58 meV, so a valley there may be only the fit's, and the electrons' masses and coefficients may be well off. Valleys with a barrier of under 15 meV between them count as one.", "BoltzTraP2 interpolated the bands from 652 k-points that symmetry leaves distinct, and misses further points in and around the overlap by about 7 meV.", "If the real crystal has a gap, even HSE06 may leave it too narrow or closed, since the structure was relaxed without one, which can move the bonds that set it.", "The undoped crystal's own electrons and holes change the coefficient by 10 μV/K or more up to 10²¹ per cm³ at 300 K, up to 10²¹ at 600 K and up to 10²¹ at 900 K, and the second set's often at heavier doping and lower temperature too. Those values, of which some even have their sign reversed, hang on the overlap, and on giving electrons and holes the same relaxation time.", "The undoped values hang on the overlap, and the coefficient above all on the assumption that electrons and holes have the same relaxation time.", "No doping that was calculated gives the coefficient the carriers' own sign, so they have no power factor."]}, "run_times": {"this_property": ["r²SCAN+SOC single point with band energies, 18 runs (20 atoms, 224 k-points): from 24 s (bands at 9 k-points) to 66 s (bands at 52 k-points) on 16 vCPUs (AMD EPYC), summing to 14 min.", "Gaussian-process model of a hybrid's correction to the bands, 5 runs: 2 to 3 s each on 4 vCPUs (AMD EPYC), summing to 11 s.", "HSE06+SOC single point with band energies, 9 runs (20 atoms, 20 k-points, bands at 6 k-points, light settings): 75 to 86 s each on 32 vCPUs (AMD EPYC), summing to 12 min.", "BoltzTraP2, band interpolation and Boltzmann transport (20 atoms, 35 bands, 652 irreducible k-points): 22 s on 4 vCPUs (AMD EPYC).", "BoltzTraP2, band interpolation and search for valleys (20 atoms, 35 bands, 652 irreducible k-points): 13 s on 4 vCPUs (AMD EPYC).", "Together these used 10 vCPU-hours."]}}